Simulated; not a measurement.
{"formula": "TaRuRhZn", "space_group": "F-43m", "property": "Bader charges", "method": {"name": "r²SCAN, with Bader's analysis of the density", "program": "our DFT code", "known_error": "In our tests on over 100 crystals, our DFT code's and VASP's mean charges of an element differed by 0.01 e in the median, and by about 0.3 e at most, in perchlorates, where our DFT code's match a calculation with all the electrons."}, "notes": ["A Bader charge is not an oxidation state: in a salt it's usually smaller, and in an alloy it also counts how the atoms share the space.", "Our own script averages the atoms' charges, and gives any maximum of the density on a bond between two like atoms of a non-metal or metalloid to those atoms.", "Electrons between the atoms, as in an electride, count as an atom's unless the density has a maximum there.", "The values leave out spin–orbit coupling."], "structure": {"cell": {"a": 6.139}, "sites": [["Ta", "4a", 0, 0, 0], ["Ru", "4c", 0.25, 0.25, 0.25], ["Rh", "4d", 0.75, 0.75, 0.75], ["Zn", "4b", 0.5, 0.5, 0.5]], "relaxed_in": "r²SCAN", "starting_structure": "a calculated one from the Alexandria database"}, "values": {"mean_charges_e": {"Ta": 1.46, "Ru": -0.82, "Rh": -0.94, "Zn": 0.3}, "mean_basin_volumes_Å3": {"Ta": 12.6, "Ru": 17.1, "Rh": 17.1, "Zn": 11.0}}, "ground_state": {"method": "r²SCAN", "program": "our DFT code", "energy_above_hull_meV_per_atom": 0, "magnetic_order": "none"}, "run_times": {"this_property": ["Our DFT code, r²SCAN single point with Bader charges (4 atoms, 15×15×15 k-mesh): 16 s on 4 vCPUs (AMD EPYC)."]}}